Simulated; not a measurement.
{"formula": "C14H20O8", "space_group": "C2", "property": "effective masses", "method": {"name": "r²SCAN+rVV10 without spin–orbit coupling or phonons, as the bare bands' conductivity masses, averaged over each edge's carriers at 300 K", "program": "The DFT code and BoltzTraP2 26.3.1"}, "notes": ["A carrier's mass is the harmonic mean over directions.", "The distance to the next band is the least at one k-point, among the states within 0.1 eV of the edge.", "Coordinates of k are in the reciprocal axes of the conventional cell.", "The remaining notes are on the crystal's structure and ground state.", "In a crystal of molecules, the gap in r²SCAN+rVV10 was typically 35 to 45% narrower than by G₀W₀ in our tests."], "values": {"electron_mass_mₑ": 12, "electron_masses_by_direction_mₑ": {"at 12° from [101]": 7.0, "along b": 13, "at 25° from [10−1]": 40}, "electron_density_of_states_mass_mₑ": 14, "effective_density_of_conduction_states_at_300_K_per_cm3": 1.3e+21, "conduction_bottom_at": "near k = (0.21, 0, −0.3)", "distance_to_the_next_conduction_band_eV": 0.1, "hole_mass_mₑ": 8.1, "hole_masses_by_direction_mₑ": {"at 2° from the normal to the ab plane": 3.3, "at 2° from a": 24, "along b": 37}, "hole_density_of_states_mass_mₑ": 11, "effective_density_of_valence_states_at_300_K_per_cm3": 8.6e+20, "valence_top_at": "near k = (1, 0.42, 0)", "distance_to_the_next_valence_band_eV": 0.34}, "structure": {"cell": {"a": 16.671, "b": 5.097, "c": 8.366, "beta": 93.39}, "sites": [["C", "4c", -0.0019, -0.0206, 0.255], ["C", "4c", 0.087, 0, 0.691], ["C", "4c", 0.1154, 0.2828, 0.6599], ["C", "4c", 0.118, 0.0389, 0.423], ["C", "4c", 0.1511, 0.5146, 0.0741], ["C", "4c", 0.1599, 0.4039, 0.802], ["C", "4c", 0.1636, 0.2557, 0.5118], ["H", "4c", -0.0023, 0.0292, 0.1276], ["H", "4c", 0.0183, 0.7764, 0.2716], ["H", "4c", 0.0623, 0.4032, 0.6307], ["H", "4c", 0.1083, 0.4795, 0.1647], ["H", "4c", 0.1273, 0.9038, 0.7816], ["H", "4c", 0.1527, 0.9269, 0.3397], ["H", "4c", 0.1647, 0.4365, 0.443], ["H", "4c", 0.1619, 0.7236, 0.0576], ["H", "4c", 0.2077, 0.4153, 0.1064], ["H", "4c", 0.2251, 0.1928, 0.5429], ["O", "4c", 0.0505, 0.1555, 0.3413], ["O", "4c", 0.0951, 0.8628, 0.5426], ["O", "4c", 0.1145, 0.4023, 0.9292], ["O", "4c", 0.2272, 0.495, 0.8051]], "relaxed_in": "r²SCAN+rVV10", "starting_structure": "a measured one from the Crystallography Open Database"}, "ground_state": {"method": "r²SCAN+rVV10", "program": "dft", "energy_above_hull_meV_per_atom": 222, "magnetic_order": "none"}, "notes_on_the_results": {"notes": ["The valence band comes within 0.02 eV of its top at the zone-boundary point k = (0.5, 0.5, 0) too.", "The remaining notes are on the crystal's structure and ground state.", "Its volume ends 6% smaller than in the measured structure from which it began. The calculation leaves out thermal and zero-point expansion."], "on_the_method": {"known_error": "We have no test on crystals of molecules or on bands as narrow as its electrons' and holes', whose masses depend strongly on the functional, and whose real carriers often hop as small polarons."}}, "run_times": {"this_property": ["r²SCAN+rVV10 single point with band energies, 6 runs (42 atoms, 24 k-points): from 6 s (bands at 2 k-points) to 28 s (bands at 320 k-points) on 16 vCPUs (AMD EPYC), summing to 1.8 min.", "BoltzTraP2, band interpolation and Boltzmann transport (42 atoms, 4 bands, 351 irreducible k-points): 4 s on 4 vCPUs (AMD EPYC).", "Together these used 29 vCPU-minutes."]}}